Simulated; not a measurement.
{"formula": "CoIrPd", "space_group": "I4mm", "property": "relaxed structure and formation energy", "method": {"name": "r²SCAN", "program": "dft", "known_error": "On magnetic metals in our tests, it missed measured formation enthalpies by 0.08 eV per atom and volumes by 2% on average. Its competing phases and elements may have used any of our builds. Put on one zero, their energies agreed within 0.13 meV per atom in nine of ten, but about one magnetic run in fifty ended in another state."}, "notes": ["A learned potential took the relaxation's first steps, and DFT finished it. No distortion of lower symmetry was looked for, except any that an order of spins or orbitals brings, so the crystal may be unstable against one.", "The values with spin–orbit coupling rest on a further run, with no atom moved and the spins started along c. All the others leave it out.", "The hull is built from a list of measured and predicted phases of these elements, in the same method. Most of those were relaxed by a learned potential and then loosely by DFT, which in a few left the potential's cell as it was.", "In our tests the cohesive energies of 22 transition metals missed by 0.4 eV per atom on average, and a compound carries its elements' errors in proportion.", "The states at the Fermi level are averaged over about 0.1 eV.", "Our list of phases has no other structure of this formula, so none was compared.", "r²SCAN puts the magnetic metals Cr, Fe and Co too low in energy beside many of their compounds, so one that has been made can seem unstable, most of all where that element is among its competing phases. In our tests, the formation energies of CoSb, Co₂P, Zr₂Co, HfCo₂, FeGe, FeSi and Cr₃Si lay about 0.1 to 0.2 eV per atom above measured ones, but those of Pt's alloys with Cr or Fe (CrPt₃, FePt, FePt₃ and Fe₃Pt) lay about as far below.", "The magnetic orders were compared without spin–orbit coupling, which is strong on Ir, and can change which is lowest.", "r²SCAN can give a metal moments that are too large, or that the real one lacks, and can choose the wrong order."], "structure": {"cell": {"a": 2.707, "c": 11.126}, "sites": [["Co", "2a", 0, 0, 0], ["Ir", "2a", 0, 0, 0.3498], ["Pd", "2a", 0, 0, 0.6653]], "relaxed_in": "r²SCAN", "before_relaxation": {"source": "a calculated one from the Alexandria database", "space_group": "I4mm", "cell": {"a": 2.711, "c": 11.213}, "sites": [["Co", "2a", 0, 0, 0], ["Ir", "2a", 0, 0, 0.3501], ["Pd", "2a", 0, 0, 0.6664]]}}, "values": {"formation_energy_eV_per_atom": 0.085, "energy_above_hull_meV_per_atom": 97, "cohesive_energy_eV_per_atom": 5.23, "band_gap_eV": 0.0, "states_at_fermi_level_per_eV_per_atom": 0.75, "unenhanced_sommerfeld_coefficient_mJ_per_K2_per_mol_of_atoms": 1.77, "density_g_per_cm3": 14.56, "volume_Å3_per_atom": 13.59, "magnetic_order": "ferromagnetic", "kind_of_order_is_decided_in_this_method": true, "net_moment_μB_per_formula_unit": 3.31, "formation_energy_with_spin_orbit_eV_per_atom": 0.079, "band_gap_with_spin_orbit_eV": 0.0, "states_at_fermi_level_with_spin_orbit_per_eV_per_atom": 0.79, "dimensions_of_bonding": 3, "is_polar": true, "nearest_neighbours_Å": {"Co–Ir": 2.54, "Co–Pd": 2.65}, "neighbours": {"Co": "4 Ir at 2.54 Å, 4 Pd at 2.65 Å and 4 Co at 2.71 Å [cuboctahedron]", "Ir": "4 Co at 2.54 Å, 4 Ir at 2.71 Å and 4 Pd at 2.81 Å [cuboctahedron]", "Pd": "4 Co at 2.65 Å, 4 Pd at 2.71 Å and 4 Ir at 2.81 Å [cuboctahedron]"}, "lowest_mixture_of_other_formulas": [{"formula": "CoPd2", "space_group": "I4/mmm", "share_of_atoms": 0.5, "formation_energy_eV_per_atom": -0.025, "structure_is_from": "Alexandria"}, {"formula": "Ir", "share_of_atoms": 0.333}, {"formula": "Co", "share_of_atoms": 0.167}], "energy_above_that_mixture_meV_per_atom": 97}, "notes_on_the_results": {"notes": ["The formation energy is relative to ferromagnetic fcc Co (lower in r²SCAN than its usual form), fcc Ir and fcc Pd (ferromagnetic in r²SCAN, unlike the real metal; the moments lower that metal by about 10 meV per Pd atom)."]}, "run_times": {"relaxation_and_ground_state": ["The learned potential PET-OMat, first guess at the structure, which DFT may not use (3 atoms): 11 s on 4 vCPUs (AMD EPYC).", "r²SCAN single point, 11 runs: from 6 s (3 atoms, 1,125 k-points, light settings) to 76 s (6 atoms, 576 k-points, spin-polarised, light settings) on 4 vCPUs (Intel Xeon), summing to 4.3 min.", "r²SCAN single point, 3 runs (12 atoms, spin-polarised): from 10 s to 33 s (both of those: 288 k-points, light settings) on 16 vCPUs (Intel Xeon), summing to 71 s.", "r²SCAN relaxation (3 atoms, 1,125 k-points, spin-polarised, 7 steps): 43 s on 4 vCPUs (Intel Xeon).", "r²SCAN relaxation, 6 runs (spin-polarised): from 17 s (6 atoms, 484 k-points, 7 steps) to 46 s (12 atoms, 676 k-points, 4 steps) on 16 vCPUs (Intel Xeon), summing to 2.8 min.", "r²SCAN single point with band energies (3 atoms, 5,400 k-points, bands at 460 k-points, spin-polarised): 18 s on 16 vCPUs (Intel Xeon).", "r²SCAN single point with density of states (3 atoms, 3,888 k-points, spin-polarised): 47 s on 4 vCPUs (Intel Xeon).", "r²SCAN+SOC single point with density of states (3 atoms, 3,888 k-points): 65 s on 16 vCPUs (Intel Xeon).", "Together these used 1.8 vCPU-hours."]}}